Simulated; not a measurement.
{"formula": "C5H9Br4FeN2", "space_group": "P2_1", "property": "altermagnetism and spin splitting", "method": {"name": "r²SCAN+rVV10", "program": "dft", "known_error": "Its classing of a given order agreed with a second analysis for all 137 antiferromagnets in our tests, and r²SCAN overstated the largest splitting by 40% in the one metal that we set against photoemission (Yang et al., arXiv:2405.12575)."}, "notes": ["The remaining notes are on the crystal's structure and ground state.", "Without a U, the gap in r²SCAN+rVV10 of a compound with moments on an open d shell can be several times too narrow.", "r²SCAN+rVV10 can choose the wrong magnetic order, or give one to a crystal that really has none."], "caution": "Some of these results are doubtful; see the notes after them.", "values": {"is_altermagnet": true, "largest_spin_moment_within_a_sphere_μB": 3.77, "wave_type": "d", "mean_splitting_in_the_top_1_eV_of_filled_states_eV": 0.008, "mean_splitting_in_the_bottom_1_eV_of_empty_states_eV": 0.0, "largest_splitting_in_those_filled_states_eV": 0.056, "is_clearly_below_other_sorts_of_order": false, "best_other_order_less_best_altermagnet_meV_per_magnetic_atom": -0.6}, "structure": {"cell": {"a": 6.685, "b": 14.053, "c": 6.478, "beta": 90.02}, "sites": [["N", "2a", 0.1226, 0, 0.4085], ["N", "2a", 0.0865, 0.6, 0.4586], ["H", "2a", 0.0289, 0.4751, 0.8778], ["H", "2a", 0.1735, 0.7381, 0.3857], ["H", "2a", 0.1766, 0.059, 0.7101], ["H", "2a", 0.0958, 0.6675, 0.1728], ["H", "2a", 0.3233, 0.8979, 0.5169], ["H", "2a", 0.2743, 0.8955, 0.2459], ["H", "2a", 0.2958, 0.6058, 0.7101], ["H", "2a", 0.3332, 0.6465, 0.2886], ["H", "2a", 0.4294, 0.9854, 0.3509], ["Fe", "2a", 0.2396, 0.3068, 0.2306], ["C", "2a", 0.0276, 0.5128, 0.7332], ["C", "2a", 0.0844, 0.0535, 0.574], ["C", "2a", 0.1594, 0.5757, 0.6499], ["C", "2a", 0.1788, 0.6673, 0.3171], ["C", "2a", 0.2992, 0.9408, 0.3795], ["Br", "2a", 0.1021, 0.8186, 0.8505], ["Br", "2a", 0.2788, 0.2943, 0.5873], ["Br", "2a", 0.3992, 0.4463, 0.1186], ["Br", "2a", 0.369, 0.168, 0.0786]], "relaxed_in": "r²SCAN+rVV10", "starting_structure": "one from the Crystallography Open Database, whose cell is measured, but whose atoms' places may be assumed or poorly refined"}, "ground_state": {"method": "r²SCAN+rVV10", "program": "dft", "energy_above_hull_meV_per_atom": 167, "magnetic_order": "antiferromagnetic"}, "notes_on_the_results": {"notes": ["These values belong to the calculated collinear order, which may well not be the real one, and another order would have others. With no atom moved, an order that alternates from cell to cell lies 0.6 meV per Fe lower than the order that the search found.", "In the calculated order, spins are parallel out to 6.68 Å, and opposed in all of the Fe–Fe pairs at 8.28 Å and in all at 8.39 Å. The real crystal's pattern can be another.", "It is an altermagnet, of d-wave type. No translation or inversion takes one spin's atoms to the other's, but a twofold screw rotation does. So the two spins' bands are split, with a sign that changes across two surfaces through Γ. Of the orders that were searched, the best that isn't an altermagnet lies within 0.5 meV per Fe of it, which is too close to rank. An order that alternates from cell to cell is no altermagnet. For each of the 7 distinct ways to double the cell, the one that is most like this order was also run, with no atom moved from this order's own relaxed structure. The lowest of those, which alternates across the (100) planes, lies 0.6 meV per Fe lower. The energy that is given for the best other order counts the lowest of the doubled cells too.", "The splittings leave out spin–orbit coupling, and are between each band and the same band of the other spin at its k-point. A mean splitting is over a mesh of 251 k-points that is skewed to keep off the planes where symmetry allows no splitting. The largest splitting found in the top 1 eV of the filled states is 0.056 eV, between −0.23 and −0.18 eV from the valence top, at a point near k = (0.33, 0.33, 0.33). Bands are paired in order of energy, which understates a splitting where they cross. Here k is in the reciprocal axes of the conventional cell.", "The remaining notes are on the crystal's structure and ground state.", "The crystal's relaxation moved far from the starting structure.", "Its volume ends 7% smaller than in the measured structure from which it began. The calculation leaves out thermal and zero-point expansion."]}, "run_times": {"this_property": ["r²SCAN+rVV10 single point with band energies (42 atoms, 64 k-points, bands at 125 k-points, spin-polarised): 4.7 min on 16 vCPUs (Intel Xeon).", "r²SCAN+rVV10 single point, 8 runs (spin-polarised): from 18 s to 78 s (both of those: 84 atoms, 24 k-points) on 16 vCPUs, summing to 6.5 min.", "Together these used 3.0 vCPU-hours."]}}